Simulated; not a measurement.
{"formula": "Y5Te2", "space_group": "C2/c", "property": "electric field gradients and quadrupole couplings", "method": {"name": "r²SCAN+rVV10", "program": "dft", "known_error": "In our tests on 74 crystals, 83 quadrupole couplings of various elements lay typically 10% from the measured ones, and within 25% four times in five, though small ones can be far off."}, "notes": ["The gradients are for atoms at rest. Vzz is the tensor's principal value of largest size. A site's number counts its element's sites in the structure's order.", "Spin–orbit coupling is left out, which can move the gradients at and beside Te. In our tests it moved some heavy elements' by next to nothing, and Bi's in Bi₂Se₃ by over half."], "caution": "Some of these results are doubtful; see the notes after them.", "values": {"sites": {"Y1": {"Vzz_1e21_V_per_m2": 4.63, "asymmetry": 0.05}, "Y2": {"Vzz_1e21_V_per_m2": 5.75, "asymmetry": 1.0}, "Y3": {"Vzz_1e21_V_per_m2": -5.17, "asymmetry": 0.76}, "Te": {"Vzz_1e21_V_per_m2": 5.14, "asymmetry": 0.91, "Vzz_axis": "at 57° to its shortest bond (to Y)"}}}, "structure": {"cell": {"a": 16.874, "b": 6.982, "c": 7.328, "beta": 95.68}, "sites": [["Y", "4e", 0, 0.1366, 0.25], ["Y", "8f", 0.0987, 0.4301, 0.936], ["Y", "8f", 0.224, 0.1327, 0.2873], ["Te", "8f", 0.1097, 0.1678, 0.6027]], "relaxed_in": "r²SCAN+rVV10", "starting_structure": "a calculated one from the Alexandria database"}, "ground_state": {"method": "r²SCAN+rVV10", "program": "dft", "energy_above_hull_meV_per_atom": 99, "magnetic_order": "none"}, "notes_on_the_results": {"notes": ["By Löwdin's projections, Te's p orbital along the axis of Vzz holds 1.48 electrons, and the two across it 1.50 each on average. These counts move charge from anions to cations, so they compare only between sites with like neighbours, and to about 0.03 electron. In our tests an imbalance of under 0.2 electron followed the gradient poorly.", "At Y1, Y2 and Y3, a coarser mesh of k-points may change the gradient by up to a quarter, or by 0.04 × 10²¹ V/m² where it is small.", "Where the asymmetry is near 1, Vzz's sign and axis say little."]}, "run_times": {"this_property": ["r²SCAN+rVV10 single point with electric field gradients, 2 runs (14 atoms): 15 s (216 k-points) and 30 s (480 k-points) on 16 vCPUs (AMD EPYC).", "r²SCAN+rVV10 single point (14 atoms, 216 k-points): 19 s on 16 vCPUs (AMD EPYC).", "Together these used 17 vCPU-minutes."]}}